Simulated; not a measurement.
{"formula": "MnCoPdAl", "space_group": "F-43m", "property": "optical response and colour of a metal", "method": {"name": "r²SCAN", "program": "dft", "known_error": "In our tests on 21 metals, its reflectance near 633 nm missed the measured one by 4 percentage points in the median, but by 19 to 28 in copper, TiN and AuAl₂, and in an earlier test by 38 in VN."}, "notes": ["The spectrum is that of independent particles, without local fields or spin–orbit coupling. The free electrons' damping isn't calculated, but taken as 0.1 eV. The transitions between bands are smeared by 0.1 eV, and their lifetimes, which would smooth peaks and dips, are left out.", "A reflectance is a flat surface's at normal incidence, and the colour is that of its mirror reflection in daylight. They and ε are means over polarisations. The film is free-standing and has that mean ε, and the sunlight is AM1.5G. The sphere is far smaller than the wavelength, and a value for a range is a mean over photon energy. The dip is the lowest clear local minimum from 390 to 750 nm, and its place is only rough.", "These are the figures of the magnetic order that is given, and can change much with that order. The plasma energy and colour can be far off if the moments are false.", "The lowest plasmon is taken as the first energy at which ε₁ rises through zero with an ε₂ under 2, or under 5 if that zero is sharp. The strongest peak of energy loss can lie far higher. Over 8 eV ε₁ often grazes zero, so the plasmon can be many eV wide, and another zero could have counted. Its energy hasn't been tested against measurement.", "The remaining notes are on the crystal's structure and ground state.", "r²SCAN puts the magnetic metals Cr, Fe and Co too low in energy beside many of their compounds, so one that has been made can seem unstable, most of all where that element is among its competing phases.", "r²SCAN can give a metal moments that are too large, or that the real one lacks, and can choose the wrong order."], "structure": {"cell": {"a": 5.95}, "sites": [["Mn", "4a", 0, 0, 0], ["Co", "4c", 0.25, 0.25, 0.25], ["Pd", "4d", 0.75, 0.75, 0.75], ["Al", "4b", 0.5, 0.5, 0.5]], "relaxed_in": "r²SCAN", "starting_structure": "a calculated one from the Open Quantum Materials Database"}, "values": {"unscreened_plasma_energy_of_free_electrons_eV": 5.74, "lowest_plasmon_eV": 15.79, "interband_onset_eV": null, "reflectance_percent": {"450 nm": 43, "550 nm": 52, "633 nm": 51, "650 nm": 49}, "permittivity_at_633_nm": {"ε1": 7.3, "ε2": 22}, "dip_in_reflectance": {"wavelength_nm": 440, "reflectance_percent": 38}, "interband_ε2": {"0.5 eV": 5.3, "0.75 eV": 2.1, "1 eV": 3.5, "1.25 eV": 7.4, "1.5 eV": 11, "2 eV": 22, "3 eV": 12, "5 eV": 6.2}, "colour_CIELAB": {"L*": 78, "a*": -4, "b*": 7, "C*": 8}, "sunlight_absorbed_by_an_opaque_piece_percent": 46, "daylight_through_a_10_nm_film_percent": 23, "absorption_of_a_small_sphere_in_water_um2_per_um3": {"400 to 700 nm": 16, "700 to 1350 nm": 9.0}, "mean_interband_ε2_from_800_to_2500_nm": 5.3}, "ground_state": {"method": "r²SCAN", "program": "dft", "energy_above_hull_meV_per_atom": 20, "magnetic_order": "ferromagnetic"}, "notes_on_the_results": {"notes": ["The mean ε₁ first rises through zero at 1.25 eV, but with an ε₂ of 9.0 that is too damped to count as a plasmon. The lowest zero that is sharp, or has little loss, is the plasmon at 15.79 eV.", "Up to 8 eV, the mean ε₂ of the transitions between bands has local peaks of 23 at 2.0 eV and 13 at 3.1 eV. It is already over 1 at 0.3 eV, the lowest energy that is looked at, so no onset is given. A clear window, in which it stays under 1 just above the plasmon, is looked for only where the plasmon lies under 5 eV.", "Between 0.5 and 5 eV, a small sphere of it in water absorbs with its most prominent peak at 1.15 eV, where its cross-section for each volume is 16 μm² per μm³ and ε is −3.8 + 7.9i. By 5 eV that cross-section has risen further, to 60. The sphere's plasmon needs ε₁ near −3.5 and a small ε₂."]}, "run_times": {"this_property": ["r²SCAN single point with independent-particle optics (4 atoms, 16×16×16 k-mesh, 64 bands, k·p interpolation between the k-points, spin-polarised): 99 s on 4 vCPUs (Intel Xeon)."]}}